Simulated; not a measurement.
{"material": "amorphous Ga₀.₅Y₀.₅O₀.₉₁N₀.₃₉ on 4H-SiC", "family": "amorphous insulators on GaN and silicon carbide", "design": {"channel": "4H-SiC", "host": "Ga", "guest": "Y", "share": 0.5, "nitrogen": 0.3}, "what": "one cell of amorphous Ga₀.₅Y₀.₅O₀.₉₁N₀.₃₉", "formula": "Ga25Y25N20O45", "method": "Quenched from the melt with the learned potential PET-MAD, which also gave the vibrations, and relaxed with its cell in r²SCAN (our DFT code). The gap with vibrations is from one snapshot, so its difference from the gap at rest is noisy. A gap is at Γ. It passes over one filled level for every 20 anions, and up to as many empty ones that are spread over fewer than ten atoms. The optical permittivity is from r²SCAN in VASP.", "check_against_measurements": {"summary": "Barriers for holes were compared with 18 photoemission values from three groups, mostly of simple oxides on GaN. A change of insulator within one group's values was 0.63 eV off, against 1.03 eV for predicting no change, but among the metal oxides alone it was hardly better than predicting no change. Barriers for electrons failed the same check (1.6 eV off, no better than no change), and oxynitrides, the interface's own dipole and the other properties are unchecked.", "properties": {"barrier for holes": {"bar": "missed, with an error in a change of 0.63 eV, where 0.5 was allowed and predicting no change gives 1.03", "least_change_taken_as_resolved": "0.65 eV"}}, "failed": {"barrier for electrons": "an error in a change of 1.63 eV, against a bar of 0.50 and 1.60 for predicting no change"}}, "known_limit": "Against 12 measured cases on GaN and SiC, ten of this method's conduction edges were within about 0.8 eV, as often high as low. MgO's was about 3 eV too low, and that of an oxide of Al and Ti 1.5 eV too high. So a change in the barrier for electrons between insulators was no better than predicting none.", "caveats": ["By our own rule, a cell is partly crystallised if its cations' strongest Bragg peak is over half a perfect crystal's. Glassy ones have 0.15 to 0.4 of it, and some lie between.", "The hybrid's gaps of these glasses can miss those of real films by about 2 eV either way. Silica's is 9.9 eV against a measured 8.9 (Afanas'ev and Stesmans, 2000), and MgO's barriers on GaN are 2.3 eV for holes and 0.1 for electrons, against a measured 1.2 and 2.8 (Supardan and colleagues, 2019)."], "quench_ps": 13.8, "partly_crystallised": false, "density_g_cm3": 5.076, "optical_permittivity_zz": 4.223, "gap_ev": {"r2scan": 2.416, "hse06": 3.293, "dielectric_dependent_pbe0": 3.912, "dielectric_dependent_pbe0_with_vibrations": 3.606}, "cations": {"Ga": {"anions_around": 3.96, "median_bond_angstrom": 1.9}, "Y": {"anions_around": 6.16, "median_bond_angstrom": 2.316}}, "largest_force_left_ev_angstrom": 0.023, "structure_from_learned_potential": {"lattice_angstrom": [[11.798, 0.0, 0.0], [0.0, 11.798, 0.0], [0.0, 0.0, 11.798]], "sites_fractional": [["Ga", 0.2974, 0.0492, 0.0758], ["O", 0.729, 0.0881, 0.1848], ["O", 0.7963, 0.4805, 0.8594], ["O", 0.5404, 0.1365, 0.9036], ["N", 0.305, 0.3402, 0.2845], ["O", 0.8554, 0.8236, 0.1233], ["Ga", 0.0573, 0.6061, 0.1461], ["Ga", 0.2936, 0.5658, 0.9486], ["N", 0.0741, 0.192, 0.3528], ["Y", 0.9528, 0.3453, 0.2739], ["N", 0.0182, 0.0996, 0.8315], ["O", 0.9999, 0.844, 0.9257], ["Y", 0.5979, 0.9274, 0.4963], ["Y", 0.9591, 0.3831, 0.946], ["Y", 0.5813, 0.0973, 0.0834], ["O", 0.6123, 0.0393, 0.6502], ["O", 0.7911, 0.4586, 0.2459], ["Y", 0.415, 0.2701, 0.8835], ["Y", 0.6189, 0.4383, 0.5885], ["O", 0.1305, 0.9773, 0.4681], ["Ga", 0.2001, 0.3202, 0.0526], ["Ga", 0.1653, 0.6807, 0.7408], ["N", 0.4836, 0.1291, 0.2694], ["O", 0.3211, 0.218, 0.48], ["Ga", 0.8718, 0.1231, 0.894], ["Ga", 0.1173, 0.0425, 0.3134], ["O", 0.9627, 0.4545, 0.4248], ["N", 0.2429, 0.4776, 0.0655], ["O", 0.3283, 0.4603, 0.825], ["N", 0.3321, 0.2131, 0.0612], ["O", 0.1116, 0.8191, 0.6796], ["N", 0.5693, 0.5888, 0.7124], ["Y", 0.252, 0.7217, 0.2799], ["O", 0.1734, 0.2844, 0.8952], ["Ga", 0.169, 0.1236, 0.8784], ["Y", 0.9205, 0.0728, 0.4519], ["O", 0.2095, 0.7494, 0.4659], ["N", 0.573, 0.2471, 0.4862], ["O", 0.3119, 0.1214, 0.7883], ["Ga", 0.3364, 0.9662, 0.8234], ["Ga", 0.1991, 0.2808, 0.3973], ["O", 0.7284, 0.7152, 0.2898], ["Y", 0.1873, 0.3924, 0.6931], ["N", 0.0868, 0.5566, 0.6825], ["N", 0.5903, 0.5061, 0.408], ["N", 0.718, 0.2991, 0.6822], ["Y", 0.4126, 0.9538, 0.2845], ["Ga", 0.6397, 0.185, 0.6141], ["O", 0.2031, 0.4136, 0.4959], ["O", 0.4368, 0.9758, 0.0941], ["Ga", 0.722, 0.3281, 0.8394], ["Ga", 0.4135, 0.5411, 0.7106], ["Y", 0.097, 0.5708, 0.4787], ["Y", 0.7527, 0.9181, 0.2541], ["O", 0.9541, 0.5441, 0.0484], ["Ga", 0.6271, 0.4586, 0.2546], ["N", 0.2216, 0.7078, 0.8954], ["O", 0.3154, 0.917, 0.669], ["Y", 0.6086, 0.9904, 0.8276], ["Ga", 0.58, 0.6984, 0.5987], ["Ga", 0.3355, 0.7826, 0.5744], ["O", 0.0494, 0.3188, 0.1032], ["Ga", 0.2762, 0.4807, 0.219], ["O", 0.5728, 0.3734, 0.8846], ["O", 0.8418, 0.251, 0.3921], ["O", 0.5814, 0.8871, 0.3074], ["O", 0.2336, 0.9976, 0.2198], ["N", 0.8167, 0.2545, 0.9466], ["O", 0.6916, 0.6999, 0.9829], ["N", 0.4593, 0.8715, 0.8618], ["N", 0.1229, 0.7605, 0.135], ["O", 0.4199, 0.4183, 0.6165], ["N", 0.3245, 0.6725, 0.6914], ["O", 0.7431, 0.0261, 0.4127], ["O", 0.4173, 0.0099, 0.4699], ["Y", 0.8129, 0.8326, 0.9476], ["Y", 0.5428, 0.6858, 0.323], ["N", 0.7026, 0.7694, 0.5345], ["Y", 0.4012, 0.4273, 0.4338], ["Y", 0.261, 0.0709, 0.581], ["Y", 0.6125, 0.5547, 0.8996], ["O", 0.4083, 0.7748, 0.2055], ["O", 0.144, 0.5558, 0.2741], ["Y", 0.898, 0.5781, 0.7241], ["Y", 0.6783, 0.1994, 0.3233], ["O", 0.9862, 0.3582, 0.7361], ["O", 0.7978, 0.5105, 0.5845], ["O", 0.1535, 0.2129, 0.6445], ["O", 0.4414, 0.6404, 0.9421], ["O", 0.8574, 0.7614, 0.7511], ["O", 0.9476, 0.6635, 0.256], ["O", 0.5987, 0.5774, 0.1538], ["O", 0.9281, 0.9267, 0.5769], ["Ga", 0.0707, 0.8316, 0.523], ["Ga", 0.1434, 0.8226, 0.9845], ["O", 0.364, 0.5747, 0.3168], ["N", 0.2212, 0.9795, 0.949], ["Y", 0.7871, 0.6245, 0.1387], ["N", 0.9603, 0.7078, 0.5064], ["Ga", 0.4126, 0.256, 0.2021], ["O", 0.6502, 0.9311, 0.0114], ["Ga", 0.0147, 0.2033, 0.712], ["Ga", 0.3746, 0.7424, 0.8297], ["Y", 0.8796, 0.3415, 0.5581], ["Ga", 0.9884, 0.8145, 0.2069], ["N", 0.4718, 0.7648, 0.4987], ["O", 0.9137, 0.1655, 0.6037], ["O", 0.5693, 0.3216, 0.2], ["O", 0.9791, 0.9497, 0.2908], ["Ga", 0.8457, 0.7905, 0.5878], ["Y", 0.9807, 0.9191, 0.7596], ["O", 0.8044, 0.9925, 0.8422], ["Y", 0.8209, 0.6058, 0.411], ["Ga", 0.4557, 0.1585, 0.4266], ["Y", 0.5137, 0.8026, 0.0418]]}, "structure_after_r2scan": {"lattice_angstrom": [[11.785, 0.004, 0.212], [0.004, 11.78, -0.158], [0.212, -0.158, 11.706]], "sites_fractional": [["Ga", 0.3006, 0.0524, 0.0755], ["O", 0.7358, 0.0878, 0.1846], ["O", 0.7859, 0.4772, 0.875], ["O", 0.5364, 0.1356, 0.8993], ["N", 0.3072, 0.3435, 0.2848], ["O", 0.8569, 0.8175, 0.123], ["Ga", 0.0723, 0.5961, 0.1338], ["Ga", 0.2842, 0.5714, 0.9512], ["N", 0.074, 0.1904, 0.3532], ["Y", 0.9535, 0.3369, 0.2772], ["N", 0.018, 0.1051, 0.8369], ["O", 0.0006, 0.8556, 0.9294], ["Y", 0.5961, 0.9263, 0.4976], ["Y", 0.9454, 0.377, 0.9507], ["Y", 0.5941, 0.1131, 0.0785], ["O", 0.607, 0.0443, 0.649], ["O", 0.7984, 0.4482, 0.2373], ["Y", 0.4082, 0.2666, 0.8801], ["Y", 0.6203, 0.441, 0.586], ["O", 0.1316, 0.9776, 0.4671], ["Ga", 0.1954, 0.324, 0.0532], ["Ga", 0.1625, 0.6802, 0.7393], ["N", 0.4863, 0.1325, 0.27], ["O", 0.3173, 0.2159, 0.4778], ["Ga", 0.8656, 0.1213, 0.8929], ["Ga", 0.1168, 0.0389, 0.3137], ["O", 0.9649, 0.4524, 0.424], ["N", 0.2215, 0.4899, 0.0727], ["O", 0.3241, 0.4639, 0.8295], ["N", 0.3289, 0.2179, 0.0629], ["O", 0.112, 0.8169, 0.676], ["N", 0.5687, 0.5874, 0.7193], ["Y", 0.2535, 0.7268, 0.2761], ["O", 0.1813, 0.2843, 0.896], ["Ga", 0.1688, 0.1239, 0.8812], ["Y", 0.9177, 0.0698, 0.4576], ["O", 0.2152, 0.7507, 0.4641], ["N", 0.5707, 0.2488, 0.4894], ["O", 0.3107, 0.1194, 0.7825], ["Ga", 0.3388, 0.9664, 0.819], ["Ga", 0.1993, 0.2795, 0.3974], ["O", 0.7265, 0.7024, 0.2873], ["Y", 0.1919, 0.3981, 0.6912], ["N", 0.0819, 0.5559, 0.6825], ["N", 0.5924, 0.4979, 0.3979], ["N", 0.7142, 0.3046, 0.6829], ["Y", 0.4178, 0.9575, 0.2811], ["Ga", 0.6362, 0.1891, 0.6155], ["O", 0.2022, 0.4146, 0.4959], ["O", 0.4428, 0.9862, 0.091], ["Ga", 0.7114, 0.327, 0.8433], ["Ga", 0.4146, 0.5413, 0.715], ["Y", 0.0978, 0.5717, 0.4784], ["Y", 0.7556, 0.9204, 0.2524], ["O", 0.9621, 0.5476, 0.0314], ["Ga", 0.6344, 0.4491, 0.2421], ["N", 0.2165, 0.7103, 0.8943], ["O", 0.3146, 0.9165, 0.6656], ["Y", 0.6112, 0.9892, 0.8222], ["Ga", 0.5812, 0.7009, 0.6101], ["Ga", 0.3371, 0.7798, 0.5739], ["O", 0.0433, 0.3172, 0.1027], ["Ga", 0.2753, 0.4828, 0.2237], ["O", 0.561, 0.372, 0.8876], ["O", 0.8397, 0.249, 0.4017], ["O", 0.5842, 0.8845, 0.3069], ["O", 0.2382, 0.9966, 0.22], ["N", 0.7965, 0.2471, 0.9506], ["O", 0.6874, 0.7067, 0.9842], ["N", 0.4604, 0.8711, 0.8555], ["N", 0.1262, 0.7584, 0.1333], ["O", 0.4148, 0.4192, 0.6154], ["N", 0.3235, 0.67, 0.69], ["O", 0.7418, 0.0276, 0.4137], ["O", 0.4184, 0.0098, 0.4696], ["Y", 0.8123, 0.8351, 0.9471], ["Y", 0.5421, 0.6834, 0.3233], ["N", 0.7031, 0.7788, 0.5512], ["Y", 0.4036, 0.4306, 0.432], ["Y", 0.2594, 0.0705, 0.5814], ["Y", 0.6018, 0.5512, 0.924], ["O", 0.4147, 0.7764, 0.2024], ["O", 0.1468, 0.5641, 0.2809], ["Y", 0.8931, 0.5721, 0.7375], ["Y", 0.6805, 0.2005, 0.3261], ["O", 0.9794, 0.361, 0.7503], ["O", 0.7996, 0.5133, 0.5871], ["O", 0.1536, 0.2186, 0.6453], ["O", 0.4323, 0.6461, 0.9496], ["O", 0.864, 0.7577, 0.7559], ["O", 0.9474, 0.6519, 0.2446], ["O", 0.6109, 0.5532, 0.1291], ["O", 0.9297, 0.9262, 0.5801], ["Ga", 0.072, 0.8319, 0.5198], ["Ga", 0.1415, 0.8287, 0.986], ["O", 0.369, 0.5778, 0.3129], ["N", 0.2229, 0.9826, 0.9496], ["Y", 0.7945, 0.6198, 0.1284], ["N", 0.9615, 0.7106, 0.4956], ["Ga", 0.4143, 0.2549, 0.2005], ["O", 0.6551, 0.9392, 0.006], ["Ga", 0.0158, 0.2075, 0.7179], ["Ga", 0.3715, 0.7424, 0.8309], ["Y", 0.8823, 0.3424, 0.5633], ["Ga", 0.9877, 0.8046, 0.207], ["N", 0.4786, 0.7583, 0.5017], ["O", 0.9158, 0.1677, 0.6108], ["O", 0.5772, 0.3102, 0.1863], ["O", 0.979, 0.9452, 0.2919], ["Ga", 0.8496, 0.7871, 0.5923], ["Y", 0.9844, 0.9217, 0.7611], ["O", 0.8064, 0.9896, 0.8337], ["Y", 0.8267, 0.6006, 0.4037], ["Ga", 0.4559, 0.1595, 0.4289], ["Y", 0.5158, 0.8135, 0.0369]]}, "run_times": ["r²SCAN and HSE06 on the channel's crystal in our DFT code (8 atoms): 8 s on 16 vCPUs (Intel Xeon).", "melt, quench and vibrations of the glass with PET-MAD, 6 runs (115 atoms): 844 to 1,939 s each on 4 vCPUs (AMD EPYC, Intel Xeon).", "r²SCAN relaxation of the glass in our DFT code, 6 runs (115 atoms): 233 to 443 s each on 16 vCPUs (Intel Xeon).", "levels of the glass in our DFT code, once with HSE06 and twice with dielectric-dependent PBE0, 6 runs (115 atoms): 599 to 1,135 s each on 16 vCPUs (Intel Xeon).", "melt and quench of the insulator on the channel with PET-MAD, 10 runs (289 atoms): 1,073 to 1,561 s each on 16 vCPUs (AMD EPYC).", "r²SCAN relaxation of the stack in our DFT code, 10 runs (385 atoms): 336 to 670 s each on 16 vCPUs (Intel Xeon)."]}